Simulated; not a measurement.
{"formula": "LiCl", "space_group": "P6_3mc", "property": "Pockels effect", "method": {"name": "r²SCAN perturbation theory for χ⁽²⁾, the Raman tensors, the Born charges and the vibrations at Γ, in a clamped cell at 0 K and at low optical frequency", "program": "The DFT code, with our own scripts for combining those by Veithen, Gonze and Ghosez's formula", "known_error": "In our tests on ten bulk crystals with gaps over 1.5 eV in r²SCAN, a main entry was typically 16% from the measured one and 0.6 to 1.3 times it, but three or four times off against films of AlN and GaN, and other entries were rougher."}, "notes": ["r is in Voigt's notation, with x along a and z along c. Symmetry gives the entries that aren't listed, and all change sign in the inverted crystal.", "Each largest value is over all polarisations of the light and directions of the field. The field's sense, which isn't given, is the one that makes r positive, and its parts' signs follow that.", "A field E changes the refractive index n by −n³rE/2.", "The remaining notes are on the crystal's structure and ground state.", "The gap of a halide in r²SCAN is typically 25 to 35% too narrow, by our tests."], "structure": {"cell": {"a": 3.895, "c": 6.227}, "sites": [["Li", "2b", "1/3", "2/3", 0], ["Cl", "2b", "1/3", "2/3", 0.3811]], "relaxed_in": "r²SCAN", "starting_structure": "a calculated one from the Materials Cloud three-dimensional crystals database, as copied in the data set Massive Atomic Diversity"}, "values": {"largest_r_pm_per_V": 1.67, "largest_n3r_pm_per_V": 6.25, "largest_n3r_over_the_permittivity_along_the_field_pm_per_V": 1.34, "of_the_largest_r": {"light_polarised": "along c", "field": "along c", "electrons_part_pm_per_V": 0.36, "ions_part_pm_per_V": 1.32, "clamped_permittivity_along_the_field": 4.68, "vibrations_that_give_most": [{"frequency_cm-1": 312, "part_pm_per_V": 1.32, "kinetic_energy": "84% on Li and 16% on Cl"}]}, "r_pm_per_V": {"r33": 1.67, "r13": -0.58, "r51": -0.5}, "electrons_parts_pm_per_V": {"r33": 0.36, "r13": -0.08, "r51": -0.08}, "ions_parts_pm_per_V": {"r33": 1.32, "r13": -0.5, "r51": -0.41}, "refractive_indices_for_light_polarised": {"across c": 1.544, "along c": 1.552}}, "measured": ["Measured on LiCl (NaCl type, Fm-3m): refractive index 1.662 (at 589 nm, 291 K).", "Measured on LiCl (Fm-3m): refractive index 1.662 (at 589 nm, 298 K).", "Measured on LiCl (Fm-3m): refractive index 1.646 (long-wavelength limit, n infinity)."], "ground_state": {"method": "r²SCAN", "program": "dft", "energy_above_hull_meV_per_atom": 0, "magnetic_order": "none"}, "notes_on_the_results": {"notes": ["The electrons' response keeps r²SCAN's own gap, which is about 6.7 eV on its k-mesh, though a mesh can miss the band edges. The cell is clamped, as above its acoustic resonances, so the part that a piezoelectric strain adds is left out.", "The product n³r is largest for about the same light and field as r.", "The ratio of n³r to the clamped permittivity along the field is largest for about the same light and field as r."]}, "run_times": {"this_property": ["r²SCAN DFPT Raman tensors and χ⁽²⁾ with their ground state (4 atoms, 48 k-points, 144-point k-mesh for the density and further k-points of its own for the field's response): 13 s on 16 vCPUs (AMD EPYC).", "r²SCAN DFPT Γ-point phonons, permittivity and Born charges with their ground state (4 atoms, 144 k-points, further k-points of its own for the field's response): 12 s on 4 vCPUs (Intel Xeon 6975P-C).", "Together these used 4.3 vCPU-minutes."]}}